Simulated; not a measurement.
{"formula": "Sr3CaPtO6", "space_group": "R-3c", "property": "spin–orbit splittings at the band edges", "method": {"name": "r²SCAN with spin–orbit coupling", "program": "dft", "known_error": "In our tests on 11 semiconductors with no atom heavier than tellurium, r²SCAN's split-off energies were typically 5% under the measured ones (in Carrier and Wei, arXiv:cond-mat/0403409), while its gaps are usually too narrow, and its spin splittings have had only one test against measurement (Sakano et al., arXiv:1205.3005)."}, "notes": ["The bands, and so the gap, were made self-consistent with spin–orbit coupling, with no atom moved.", "The crystal has an inversion, which with time reversal keeps every level twofold, so no band's spins are split.", "The remaining notes are on the crystal's structure and ground state.", "In our tests on compounds of Rh, Ir, Pd, Pt or Au with oxygen or a halogen, the gap in r²SCAN was typically 30 to 50% narrower than HSE06's, which may itself be too wide."], "caution": "Some of these results are doubtful; see the notes after them.", "structure": {"cell": {"a": 9.733, "c": 11.504}, "sites": [["Sr", "18e", 0.3652, 0, 0.25], ["Ca", "6a", 0, 0, 0.25], ["Pt", "6b", 0, 0, 0], ["O", "36f", 0.0242, 0.1802, 0.3938]], "relaxed_in": "r²SCAN", "starting_structure": "a guess, made by putting other elements into another crystal's structure, and relaxing or resizing it with learned potentials"}, "values": {"r²SCAN_gap_without_the_coupling_eV": 2.83, "r²SCAN_gap_with_the_coupling_eV": 2.81, "valence_top_at": "Γ", "conduction_bottom_at": "Γ", "valence_spin_splitting_meV": 0, "valence_spin_splitting_coefficient_α_eV_Å": 0, "conduction_spin_splitting_meV": 0, "conduction_spin_splitting_coefficient_α_eV_Å": 0}, "ground_state": {"method": "r²SCAN", "program": "dft", "energy_above_hull_meV_per_atom": 0, "magnetic_order": "none"}, "notes_on_the_results": {"notes": ["Without the coupling, the valence edge at Γ has three levels within 369 meV. With it, the second pair of levels there lies 254 meV lower than the first, and the third 561 meV lower. The closest fit to one threefold level has a split-off energy of 353 meV. That doesn't count as a value, since levels so far apart may be unrelated, and fit by chance.", "Without the coupling, the conduction edge isn't a threefold level that lies clear of the other bands, so it gets no split-off energy."]}, "run_times": {"this_property": ["r²SCAN+SOC single point with band energies (22 atoms, 32 k-points, with a search for the band edges over many further k-points): 19 s on 16 vCPUs (AMD EPYC)."]}}